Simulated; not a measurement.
{"formula": "Mg3ZnO4", "space_group": "P4/mmm", "property": "point defect", "of": {"defect": "interstitial H"}, "method": {"name": "HSE06 supercell at one k-point, with the atoms held where r²SCAN left them after a search in PBEsol, and corrected for its size", "program": "VASP 6.6.1, with our DFT code for the band gap and the permittivities, and pydefect 0.10.1 for the correction", "known_error": "Hydrogen's levels were 0.09 eV from measured ones on average in eight semiconductors, though in wide gaps it came out deep where a shallow state is also seen."}, "notes": ["Charges from +1 to −1 were calculated, in a supercell of 96 atoms whose images lie 10.3 Å apart. There, at one mean-value k-point, away from Γ, VASP relaxed twelve defect structures with PBEsol, and then, with r²SCAN, the best at each charge that the defect held. A relaxation stops, often at its first step in the second functional, once it is predicted to gain under 4 meV more in the first or 8 meV in the second, and that gain is counted. One that runs out of steps may have up to 50 meV left. The size correction (after Kumagai and Oba) uses a static permittivity of 11.9 to 12.4 by axis.", "Only its likeliest places were calculated, so a lower one may have been missed. Only the nearest neighbours are listed, so longer bonds may be left out.", "The remaining notes are on the crystal's structure and ground state.", "The gap in r²SCAN is typically 20 to 30% too narrow, by our tests."], "caution": "Some of these results are doubtful; see the notes after them.", "values": {"host_band_gap_eV": 4.52, "stable_charges": null, "transition_levels": [{"charges": "+1/-1", "above_valence_band_eV": null, "below_conduction_band_eV": null}]}, "structure": {"cell": {"a": 2.987, "c": 8.439}, "sites": [["Mg", "1a", 0, 0, 0], ["Mg", "2h", 0.5, 0.5, 0.2505], ["Zn", "1b", 0, 0, 0.5], ["O", "1c", 0.5, 0.5, 0], ["O", "1d", 0.5, 0.5, 0.5], ["O", "2g", 0, 0, 0.2476]], "relaxed_in": "r²SCAN", "starting_structure": "a calculated one from the Alexandria database"}, "ground_state": {"method": "r²SCAN", "program": "our DFT code", "energy_above_hull_meV_per_atom": 24, "magnetic_order": "none"}, "notes_on_the_results": {"notes": ["VASP then ran HSE06 on three of the defect's structures and on the perfect cell, with the atoms held. Those are the states that were stable in r²SCAN or might become so, and the hybrid hasn't tested any other charge. The valence-band top is the perfect cell's highest level, moved by r²SCAN's step from its k-point to the true top, and the gap of 4.5 eV is HSE06's by our DFT code.", "As the Fermi level rises through the gap, the defect's charge seems to go from +1 to −1. (+1/−1) isn't settled: at a charge of 0, the search for a trapped electron found only one that has at most a quarter of its orbital on any one atom, and whose depth this method can't give. Such a carrier can still be a small polaron that one atom shares with its neighbours. By r²SCAN or r²SCAN+rVV10, with the self-interaction taken out, most that we examined had over two thirds of their orbital on seven atoms. Whatever that state's energy, the charges +1 and −1 cross 3.78 eV above the valence-band top and 0.75 eV below the conduction-band bottom, so the donor level is at least that deep. The charge of −1 may not be stable at all, since the state at a charge of 0 may lie lower.", "Counting from the valence-band top, the study from r²SCAN's energies, in the same gap, has (+1/−1) unsettled at 3.77 eV.", "At a charge of +1, it has 1 O at 0.97 Å. At a charge of −1, it has 2 Zn at 1.61 Å and 2 Mg at 2.06 Å.", "In r²SCAN the lowest state at a charge of −1 came from the proton's own structure, and lies 0.09 eV below the best from the other starting structures.", "HSE06 often makes so wide a gap too narrow, by a few tenths of an eV or, in the widest, by over 2 eV, so levels may lie further from one edge or both than is given, and one just inside the true gap may be missed.", "Another form of this crystal is 2 meV per atom lower, so this one may be unstable to a distortion that this supercell can't hold."]}, "run_times": {"this_property": ["Our DFT code, r²SCAN single point (8 atoms, 128 k-points): 5 s on 4 vCPUs (AMD EPYC).", "Our DFT code, HSE06 single point with band energies (8 atoms, 147 k-points, bands at 3 k-points): 23 s on 16 vCPUs (AMD EPYC).", "Our DFT code, r²SCAN single point with band energies (8 atoms, 288 k-points, bands at 4 k-points): 7 s on 4 vCPUs (AMD EPYC).", "Our DFT code, r²SCAN DFPT Γ-point phonons, permittivity and Born charges with their ground state (8 atoms, 128 k-points, further k-points of its own for the field's response): 21 s on 4 vCPUs (AMD EPYC).", "pydefect, finite-size charge corrections, 22 runs: 2 to 3 s each on 4 vCPUs, summing to 50 s.", "Its runs, timed or not, include those on the perfect crystal, and the semilocal search for the defect's structures."]}}